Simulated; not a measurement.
{"formula": "MgZr6Rh5", "space_group": "Immm", "property": "optical response and colour of a metal", "method": {"name": "r²SCAN", "program": "dft", "known_error": "In our tests on 21 metals, its reflectance near 633 nm missed the measured one by 4 percentage points in the median, but by 19 to 28 in copper, TiN and AuAl₂, and in an earlier test by 38 in VN."}, "notes": ["The spectrum is that of independent particles, without local fields or spin–orbit coupling. The free electrons' damping isn't calculated, but taken as 0.1 eV. The transitions between bands are smeared by 0.1 eV, and their lifetimes, which would smooth peaks and dips, are left out.", "A reflectance is a flat surface's at normal incidence, and the colour is that of its mirror reflection in daylight. They and ε are means over polarisations. The film is free-standing and has that mean ε, and the sunlight is AM1.5G. The sphere is far smaller than the wavelength, and a value for a range is a mean over photon energy. The dip is the lowest clear local minimum from 390 to 750 nm, and its place is only rough.", "The lowest plasmon is taken as the first energy at which ε₁ rises through zero with an ε₂ under 2, or under 5 if that zero is sharp. The strongest peak of energy loss can lie far higher. Over 8 eV ε₁ often grazes zero, so the plasmon can be many eV wide, and another zero could have counted. Its energy hasn't been tested against measurement."], "structure": {"cell": {"a": 4.613, "b": 6.56, "c": 14.496}, "sites": [["Mg", "2a", 0, 0, 0], ["Zr", "4h", 0, 0.2373, 0.5], ["Zr", "8l", 0, 0.25, 0.1721], ["Rh", "2d", 0.5, 0, 0.5], ["Rh", "4i", 0, 0, 0.3316], ["Rh", "4j", 0.5, 0, 0.1393]], "relaxed_in": "r²SCAN", "starting_structure": "a calculated one from the Alexandria database"}, "values": {"unscreened_plasma_energy_of_free_electrons_eV": 3.22, "least_unscreened_plasma_energy_over_polarisations_eV": 2.83, "polarisation_of_plasmon_and_onset": "along a", "lowest_plasmon_eV": 12.7, "interband_onset_eV": null, "reflectance_percent": {"450 nm": 41, "550 nm": 50, "633 nm": 54, "650 nm": 55}, "permittivity_at_633_nm": {"ε1": -3.1, "ε2": 16}, "dip_in_reflectance": {"wavelength_nm": 460, "reflectance_percent": 41}, "interband_ε2": {"0.5 eV": 123, "0.75 eV": 66, "1 eV": 42, "1.25 eV": 31, "1.5 eV": 22, "2 eV": 16, "3 eV": 13, "5 eV": 12}, "plasmonic_quality_−ε1/ε2_at_633_nm": 0.2, "colour_CIELAB": {"L*": 76, "a*": 2, "b*": 9, "C*": 9}, "sunlight_absorbed_by_an_opaque_piece_percent": 40, "daylight_through_a_10_nm_film_percent": 32, "width_of_hyperbolic_range_eV": 0.0, "absorption_of_a_small_sphere_in_water_um2_per_um3": {"400 to 700 nm": 17, "700 to 1350 nm": 5.1}, "mean_interband_ε2_from_800_to_2500_nm": 51}, "ground_state": {"method": "r²SCAN", "program": "dft", "energy_above_hull_meV_per_atom": 84, "magnetic_order": "none"}, "notes_on_the_results": {"notes": ["The free electrons' plasma energy is 3.22 eV (3.4 along a, 3.4 along b and 2.8 along c). The plasmon is given for light polarised along a, where the crystal conducts best. That polarisation's ε₁ first rises through zero at 2.43 eV, but with an ε₂ of 10 that is too damped to count as a plasmon. The lowest zero that is sharp, or has little loss, is the plasmon at 12.70 eV.", "Up to 8 eV, the mean ε₂ of the transitions between bands has a local peak of 17 at 3.8 eV. For light polarised along a, the ε₂ of the transitions between bands is already over 1 at 0.3 eV, the lowest energy that is looked at, so no onset is given. A clear window, in which it stays under 1 just above the plasmon, is looked for only where the plasmon lies under 5 eV.", "At 633 nm, depending on the polarisation, it reflects 53% along a, 54% along b and 56% along c, a contrast of 2 points by the unrounded values.", "The absorption of a small sphere of it in water has no strong, clear peak between 0.5 and 5 eV, but rises to 43 μm² per μm³ by 5 eV. The sphere's plasmon needs ε₁ near −3.5 and a small ε₂.", "From 3.90 eV to 4.08 eV, ε₁ is negative for one polarisation and positive for another, and that is the widest of several such stretches. But to count as hyperbolic it has to be larger in size than ε₂ in both, and no such range is 0.05 eV wide. Within that stretch it comes nearest at 3.97 eV, where ε is 1.1 + 18i along a, −1.3 + 18i along b and 1.2 + 16i along c."]}, "run_times": {"this_property": ["r²SCAN single point with independent-particle optics (12 atoms, 320 k-points, 160-point k-mesh for the optics, 205 bands, k·p interpolation between the k-points): 5.8 min on 4 vCPUs (Intel Xeon)."]}}